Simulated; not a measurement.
{"formula": "YNiBi", "space_group": "F-43m", "property": "refractive index and optical absorption", "method": {"name": "r²SCAN with spin–orbit coupling, by independent particles, with the shift that would give HSE06's gap without the coupling, and without excitons, local fields or phonons", "program": "dft", "known_error": "In our tests it missed 15 measured gaps of compounds of Tl, Pb or Bi by 0.4 eV on average, mostly too low, and eight refractive indices were 4% too high."}, "notes": ["Each transition is smeared by 0.1 eV, which limits how well an onset is placed.", "The onsets share the error of HSE06's gap. In our tests on eight compounds of Cr, Fe, Co or Ni without moments, HSE06's gap was always wider than the measured one, by 0.5 to 2.3 eV, about as much as it lay above plain r²SCAN's.", "The remaining notes are on the crystal's structure and ground state.", "The ground state's two gaps alone don't show whether spin–orbit coupling has inverted the bands.", "Without spin–orbit coupling, the gap in r²SCAN of a compound of Pb, Bi or Po can be far wider than the real one, as it is in PbTe and Bi₂Te₃."], "caution": "Some of these results are doubtful; see the notes after them.", "values": {"refractive_index_at_long_wavelengths": 4.24, "electronic_permittivity": 17.9, "refractive_index_at_589_nm": 4.62, "abbe_number": null, "onset_of_direct_absorption_at_1_per_μm_eV": 1.07, "onset_above_band_gap_eV": 0.85, "onset_of_direct_absorption_at_10_per_μm_eV": 1.32, "direct_absorption_at_589_nm_per_μm": 45, "efficiency_of_an_ideal_solar_cell_0.5_μm_thick_by_direct_absorption_percent": 1.0}, "structure": {"cell": {"a": 6.449}, "sites": [["Y", "4a", 0, 0, 0], ["Ni", "4c", 0.25, 0.25, 0.25], ["Bi", "4b", 0.5, 0.5, 0.5]], "relaxed_in": "r²SCAN", "starting_structure": "a calculated one from the Materials Project"}, "ground_state": {"method": "r²SCAN", "program": "dft", "energy_above_hull_meV_per_atom": 0, "magnetic_order": "none"}, "notes_on_the_results": {"notes": ["Every transition is moved up by 0.30 eV, which without the coupling would make the least direct gap 1.19 eV, as in HSE06. The coupling narrows r²SCAN's least direct gap by 0.12 eV, to 0.77 eV, which the shift makes 1.07 eV. It narrows r²SCAN's band gap by 0.09 eV, and the same change turns the 0.31 eV in HSE06 into 0.22 eV.", "Up to 8 eV, the mean ε₂, smoothed, has peaks of 20 at 2.2 eV and 16 at 4.3 eV.", "Light of 589 nm lies above the direct gap, so the index there is the real part of a complex one, which we haven't tested and which can change fast with the wavelength. The index doesn't rise from 656 nm to 486, where it is 4.95 and 3.87, so it has no Abbe number.", "Sunlight (AM1.5G) offers 69.0 mA/cm² above the band gap of 0.22 eV, of which a film 500 nm thick on a mirror, with no reflection at its front, absorbs 44.6. With only the radiative loss of a perfect absorber with that gap, a film's efficiency would be 1.0%. That counts only direct absorption. With so indirect a gap a real film also absorbs with a phonon's help, as silicon does, and could be far more efficient.", "Without the coupling, by the same functional and shift, absorption would reach 1 per μm at 1.19 eV, which is 0.88 eV above its band gap of 0.31 eV; at 589 nm the absorption would be 50 per μm and the index 4.80; a film's efficiency would be 2.7%."]}, "run_times": {"this_property": ["r²SCAN single point (3 atoms, 5×5×5 k-mesh): 2 s on 4 vCPUs (AMD EPYC).", "HSE06 single point (3 atoms, 6×6×6 k-mesh): 18 s on 16 vCPUs (Intel Xeon).", "r²SCAN+SOC single point with band energies (3 atoms, 6×6×6 k-mesh, with a search for the band edges): 17 s on 4 vCPUs (AMD EPYC).", "r²SCAN+SOC ground state and band symmetries (3 atoms, 6×6×6 k-mesh): 10 s on 16 vCPUs (Intel Xeon).", "r²SCAN+SOC single point with independent-particle optics (3 atoms, 9×9×9 k-mesh, 27×27×27 k-mesh for the optics, 48 empty bands): 4.4 min on 16 vCPUs (AMD EPYC).", "r²SCAN single point with independent-particle optics, 2 runs (3 atoms, 24 empty bands): 12 s (8×8×8 k-mesh) and 63 s (9×9×9 k-mesh, 27×27×27 k-mesh for the optics) on 4 vCPUs (AMD EPYC).", "Together these used 84 vCPU-minutes."]}}